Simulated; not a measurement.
{"formula": "Na2Cu2ZrS4", "space_group": "C2/m", "property": "point defect", "of": {"defect": "Mg on Na's site"}, "method": {"name": "r²SCAN supercell at one k-point, searched from several starting structures in PBEsol, corrected for its size, and set against HSE06's band edges", "program": "VASP 6.6.1, with our DFT code for the band edges and the permittivity, and pydefect 0.10.1 for the correction"}, "notes": ["Only the nearest neighbours are listed, so longer bonds may be left out.", "The remaining notes are on the crystal's structure and ground state.", "r²SCAN puts Cu's and Ag's filled d levels too high, so such a compound's gap is typically 0.6 to 1.1 eV too narrow, and can close."], "caution": "Some of these results are doubtful; see the notes after them.", "values": {"host_band_gap_eV": 0.73, "stable_charges": [1, 0], "further_charges_may_be_stable": true, "transition_levels": [{"charges": "+1/0", "above_valence_band_eV": null, "below_conduction_band_eV": null}], "formation_energy_with_fermi_level_at_valence_band_top_eV": {"+1": 0.9, "0": null}, "formation_energy_with_fermi_level_in_mid_gap_eV": 1.26, "growth_for_these_energies": {"favours_the_defect": "most", "chemical_potentials_from_elements_at_0_K_eV": {"Mg": -2.63, "Na": -1.83}, "in_equilibrium_with": ["elemental Cu", "solid NaCu₅S₃ from our own calculations", "solid Na₂ZrS₃ from the Materials Project", "solid NaCuZrS₃ from the Materials Project", "solid MgS from the Materials Project"]}}, "structure": {"cell": {"a": 13.676, "b": 3.728, "c": 7.068, "beta": 112.45}, "sites": [["Na", "4i", 0.138, 0, 0.5591], ["Cu", "4i", 0.32, 0, 0.0116], ["Zr", "2a", 0, 0, 0], ["S", "4i", 0.2045, 0, 0.2008], ["S", "4i", 0.4891, 0, 0.2469]], "relaxed_in": "r²SCAN", "starting_structure": "a calculated one from the Materials Project"}, "ground_state": {"method": "r²SCAN", "program": "our DFT code", "energy_above_hull_meV_per_atom": 1, "magnetic_order": "none"}, "notes_on_the_results": {"notes": ["Charges from +1 to −1 were calculated, in a supercell of 54 atoms whose images lie 9.5 Å apart. There, at one mean-value k-point, away from Γ, VASP relaxed ten defect structures with PBEsol, and then, with r²SCAN, the best at each charge that the defect held. A relaxation stops, often at its first step in the second functional, once it is predicted to gain under 4 meV more in the first or 8 meV in the second, and that gain is counted. One that runs out of steps may have up to 50 meV left. The size correction (after Kumagai and Oba) uses a static permittivity of 12 to 33 by axis, from our DFT code's perturbation theory with r²SCAN. That functional gives this crystal a direct gap of only 0.11 eV, so the permittivity is a rough one, from a coarse k-mesh that avoids the points of high symmetry.", "Aligned by the mean electrostatic potential, HSE06's valence-band top lies 0.56 eV below r²SCAN's, and its conduction-band bottom 0.06 eV above r²SCAN's, whose gap is 0.11 eV with the supercell's settings. Unless it is said below, a deep level stays put while those edges move, so its depth changes by that edge's shift.", "The level (+1/0) isn't settled: at a charge of 0, not every starting structure settled in the search for a distortion that traps its electron. It isn't known whether the defect can turn negative.", "At a charge of +1, it has 3 S at 2.49 Å and 3 Cu at 2.98 to 3.58 Å, where Na had 7 S at 2.86 to 3.19 Å and 3 Cu at 3.22 to 3.42 Å (of which 4 S are now 3.36 to 3.74 Å away), and lies 0.7 Å off the site.", "At a charge of −1 the extra electrons spread widely from each of the search's usual starting structures that settled in PBEsol, whose conduction band lies too low. So four distorted starting structures were relaxed again at a k-point where that band lies 0.75 eV higher. None gave a settled structure with those electrons localised in the gap. A DX centre isn't ruled out.", "These further numbers aren't settled. With a calculated band mass of 0.47 free-electron masses, a hydrogen-like model would bind the electron at a charge of 0 by roughly 0.013 eV.", "These numbers aren't settled, and are only for information. With the Fermi level at the valence-band top, the formation energy came out at 1.61 eV or less at a charge of 0. A bound isn't a run's energy, but that of the next charge with a weakly bound carrier added."], "on_the_method": {"known_error": "Twenty donors' levels were 0.15 eV from measured ones on average, but the seven deeper than 0.1 eV were 0.4 off and the worst 1.4; formation energies were 0.5 eV off for Schottky and Frenkel pairs, nearly all in halides, and a like calculation of neutral oxygen vacancies was 0.8 eV off."}}, "run_times": {"this_property": ["Our DFT code, r²SCAN single point (9 atoms, 60 k-points): 8 s on 4 vCPUs (Intel Xeon).", "Our DFT code, HSE06 single point with band energies, 2 runs (9 atoms, 108 k-points): 36 s (bands at 1 k-point) and 93 s (bands at 5 k-points) on 16 vCPUs.", "Our DFT code, HSE06 single point (9 atoms, 108 k-points): 43 s on 16 vCPUs (Intel Xeon).", "Our DFT code, r²SCAN single point with band energies (9 atoms, 108 k-points, bands at 4 k-points): 11 s on 4 vCPUs (Intel Xeon).", "Our DFT code, r²SCAN DFPT permittivity and Born charges with their ground state (9 atoms, 60 k-points): 48 s on 16 vCPUs (AMD EPYC).", "Our DFT code, r²SCAN DFPT Γ-point phonons with their ground state (9 atoms, 60 k-points): 7.0 min on 16 vCPUs (Intel Xeon).", "pydefect, finite-size charge corrections, 9 runs: 2 to 4 s each on 4 vCPUs, summing to 26 s.", "Its runs, timed or not, include those on the perfect crystal, and any on an element, but not those behind its hull of competing phases."]}}